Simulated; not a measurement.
{"formula": "Ag2ICl6", "space_group": "C2/c", "property": "plasma frequency and Fermi velocity", "method": {"name": "r²SCAN+rVV10", "program": "The DFT code and BoltzTraP2 26.3.1", "known_error": "In our tests on 28 metals, its plasma frequencies missed the measured ones by 13% in the median and were mostly too high, most of all in the magnets Fe and FeSn, at 1.7 and 2.6 times the measured."}, "notes": ["BoltzTraP2 interpolated the bands from 329 irreducible k-points. The sums over the Fermi surface are at 300 K, without spin–orbit coupling. The plasma frequency is Drude's, unscreened. All electrons are taken to have one mean free path λ, which isn't calculated. Correlations that make electrons heavier are left out."], "caution": "Some of these results are doubtful; see the notes after them.", "values": {"plasma_frequency_eV": 1.85, "rms_fermi_velocity_1e5_m_per_s": 3.24, "resistivity_times_mean_free_path_1e-16_ohm_m2": 48.0, "lowest_plasma_frequency_eV": 0.13, "highest_plasma_frequency_eV": 3.19, "resistivity_times_mean_free_path_along_best_axis_1e-16_ohm_m2": 16.1, "resistivity_times_mean_free_path_along_worst_axis_1e-16_ohm_m2": null}, "structure": {"cell": {"a": 11.445, "b": 17.313, "c": 5.073, "beta": 94.88}, "sites": [["Ag", "8f", 0.1361, 0.0792, -0.0023], ["I", "4e", 0, 0.6765, 0.25], ["Cl", "8f", 0.1142, 0.4221, 1.0115], ["Cl", "8f", 0.113, 0.2201, 0.0427], ["Cl", "8f", 0.1337, 0.0677, 0.498]], "relaxed_in": "r²SCAN+rVV10", "starting_structure": "a calculated one from the Alexandria database"}, "ground_state": {"method": "r²SCAN+rVV10", "program": "dft", "energy_above_hull_meV_per_atom": 40, "magnetic_order": "none"}, "notes_on_the_results": {"notes": ["The plasma frequency is 3.19 eV along c, 0.21 along b and 0.13 normal to the bc plane, with a root mean square of 1.85. On their own k-mesh, these sums have 0.35 states per eV and atom at the Fermi level.", "The resistivity times λ is 16.1 × 10⁻¹⁶ Ω m² along c, 3200 along b and 8800 normal to the bc plane, with a harmonic mean of 48.0. A product of over 999 isn't given as a value, since it is only rough, and the k-mesh's noise can make it far too low.", "A plasma frequency under 0.2 eV may be mostly the k-mesh's noise.", "Its free electrons move almost only along one direction. Such a metal often opens a gap by a Peierls distortion, which needs a larger cell or less symmetry than the relaxation allows.", "The remaining notes are on the crystal's structure and ground state.", "By the formula's charges, there are holes on its Ag or its anions, which r²SCAN+rVV10 may spread too far. So the real crystal may have moments or a gap, as most other salts with such holes do in our calculations."]}, "run_times": {"this_property": ["r²SCAN+rVV10 single point with band energies, 5 runs (18 atoms, 96 k-points): from 18 s (bands at 53 k-points) to 66 s (bands at 320 k-points) on 16 vCPUs (Intel Xeon), summing to 3.2 min.", "BoltzTraP2, band interpolation and Boltzmann transport, 3 runs (18 atoms, 5 bands): from 2 s (53 irreducible k-points) to 2 s (329 irreducible k-points) on 4 vCPUs (Intel Xeon), summing to 6 s.", "Together these used 51 vCPU-minutes."]}}